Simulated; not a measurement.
{"formula": "Sc3As2Te", "space_group": "P6_3/mmc", "property": "electric field gradients and quadrupole couplings", "method": {"name": "r²SCAN", "program": "dft", "known_error": "In our tests on 74 crystals, 83 quadrupole couplings of various elements lay typically 10% from the measured ones, and within 25% four times in five, though small ones can be far off."}, "notes": ["The gradients are for atoms at rest. Vzz is the tensor's principal value of largest size. A coupling is the size of eQVzz/h, for the isotope's tabulated quadrupole moment Q (Stone, IAEA, INDC(NDS)-0833, 2021). A site's number counts its element's sites in the structure's order.", "Spin–orbit coupling is left out, which can move the gradients at and beside Te. In our tests it moved some heavy elements' by next to nothing, and Bi's in Bi₂Se₃ by over half."], "caution": "Some of these results are doubtful; see the notes after them.", "structure": {"cell": {"a": 3.955, "c": 19.525}, "sites": [["Sc", "2a", 0, 0, 0], ["Sc", "4f", "1/3", "2/3", 0.1514], ["As", "4f", "1/3", "2/3", 0.5795], ["Te", "2b", 0, 0, 0.25]], "relaxed_in": "r²SCAN", "starting_structure": "a guess, made by putting other elements into another crystal's structure, and relaxing or resizing it with learned potentials"}, "values": {"sites": {"Sc1": {"Vzz_1e21_V_per_m2": 0.02}, "Sc2": {"Vzz_1e21_V_per_m2": 0.05, "asymmetry": 0.0, "isotope": "45Sc", "quadrupole_coupling_size_MHz": 0.265, "highest_NQR_line_MHz": 0.057}, "As": {"Vzz_1e21_V_per_m2": 1.46, "asymmetry": 0.0, "Vzz_axis": "along c", "isotope": "75As", "quadrupole_coupling_size_MHz": 11.0, "highest_NQR_line_MHz": 5.48}, "Te": {"Vzz_1e21_V_per_m2": 3.04, "asymmetry": 0.0}}}, "ground_state": {"method": "r²SCAN", "program": "dft", "energy_above_hull_meV_per_atom": 0, "magnetic_order": "none"}, "notes_on_the_results": {"notes": ["By Löwdin's projections, As's p orbital along the axis of Vzz holds 1.39 electrons, and the two across it 1.39 each on average. These counts move charge from anions to cations, so they compare only between sites with like neighbours, and to about 0.03 electron. In our tests an imbalance of under 0.2 electron followed the gradient poorly.", "At Sc1, Sc2 and Te, a coarser mesh of k-points may change the gradient by up to a quarter, or by 0.04 × 10²¹ V/m² where it is small.", "At Sc1 the asymmetry comes out as 0.00, and 45Sc's coupling and highest NQR line as 0.103 and 0.022 MHz. Only Vzz is given as a value, and it shows only that the gradient is near zero, since in a metal so small a one may be mostly the k-mesh's noise."]}, "run_times": {"this_property": ["r²SCAN single point with electric field gradients (12 atoms, 1,024 k-points): 11 s on 16 vCPUs (AMD EPYC).", "r²SCAN single point with electric field gradients (12 atoms, 507 k-points): 21 s on 4 vCPUs (AMD EPYC).", "r²SCAN single point (12 atoms, 507 k-points): 21 s on 4 vCPUs (AMD EPYC).", "Together these used 5.7 vCPU-minutes."]}}